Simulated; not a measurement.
{"formula": "Ti3SnO", "space_group": "Cmcm", "property": "Mössbauer parameters", "of": {"nucleus": "119Sn"}, "method": {"name": "r²SCAN", "program": "dft", "known_error": "In our tests its isomer shifts missed 27 measured ones by 0.12 mm/s on average, and its splittings were typically a quarter off, and too large for tin(II)."}, "notes": ["The parameters are for atoms at rest. Velocities are for the γ ray of 23.87 keV. The splitting has the sign of eQVzz, for the excited level's tabulated quadrupole moment Q of −132 mb (Stone, IAEA, INDC(NDS)-0833, 2021).", "The isomer shift is against CaSnO₃ or SnO₂, from the density at the nucleus by a straight line that is fitted to the measured shifts of 27 sites. How well it ranks similar crystals hasn't been tested.", "Spin–orbit coupling is left out, which can move the gradients at and beside Sn. In our tests it moved some heavy elements' by next to nothing, and Bi's in Bi₂Se₃ by over half."], "values": {"sites": {"Sn": {"isomer_shift_mm_per_s": 1.67, "quadrupole_splitting_mm_per_s": -1.58, "Vzz_1e21_V_per_m2": 18.9, "asymmetry": 0.26, "Vzz_axis": "along a"}}}, "structure": {"cell": {"a": 3.129, "b": 11.186, "c": 8.466}, "sites": [["Ti", "4c", 0, 0.0285, 0.25], ["Ti", "8f", 0, 0.379, 0.0362], ["Sn", "4c", 0, 0.7432, 0.25], ["O", "4a", 0, 0, 0]], "relaxed_in": "r²SCAN", "starting_structure": "a calculated one from the Open Quantum Materials Database"}, "ground_state": {"method": "r²SCAN", "program": "dft", "energy_above_hull_meV_per_atom": 59, "magnetic_order": "none"}, "notes_on_the_results": {"notes": ["By Löwdin's projections, Sn's valence shell holds 1.36 s and 3.26 p electrons, of which the p orbital along the axis of Vzz holds 0.91 electrons, and the two across it 1.18 each on average. These counts move charge from anions to cations, so they compare only between sites with like neighbours, and to about 0.03 electron. In our tests such counts followed large changes of a gradient, but not always those of about 10%. In a few test crystals an s electron was worth about +3.6 mm/s of shift, and a p electron −0.4."]}, "run_times": {"this_property": ["r²SCAN single point with electric field gradients, 2 runs (10 atoms): 9 s (1,280 k-points) and 23 s (2,880 k-points) on 16 vCPUs (AMD EPYC).", "r²SCAN single point (10 atoms, 648 k-points): 26 s on 4 vCPUs (AMD EPYC).", "Together these used 10 vCPU-minutes."]}}